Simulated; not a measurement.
{"formula": "Y2Pt3GaAl4", "space_group": "P-4m2", "property": "orbital make-up of the electronic states", "method": {"name": "r²SCAN, with Löwdin's projections of the states", "program": "our DFT code", "known_error": "In our tests on 61 crystals, our DFT code and VASP agreed within 0.05 eV on a centre and 1 point on a share nine times in ten, but another choice of orbitals often changes a share by 10 to 60% of itself, and typically moves a centre by 0.1 eV, or by 0.3 for an early metal's d and 0.7 for a metal's p."}, "notes": ["Our DFT code projects the states on free atoms' orbitals, made orthogonal by Löwdin's method, and our own script averages over energy, so counts and shares are approximate.", "A shell's centre is the mean energy of the middle 80% of its filled states, over all its element's atoms, and its marks are the means around their 10% and 90% points. Its count includes its share of the bonds, so a formally empty shell has one too.", "Energies are from the Fermi level, and states are counted down to −12 eV, or −17 for Y 4d, Ga 4s, Ga 4p and Al 3p. A shell may have gaps between its marks, so its centre is a mean and needn't be a level. Weight in a distant band can pull a mark far out, and the centre too.", "Densities of states are of both spins, and are converged to about 5%, except beside narrow peaks and in dips. Those at the Fermi level are averaged over about 0.1 eV, so beside a steep edge they take in its tail.", "The rest of the states lies in shells that aren't named, such as most elements' outer s, or in no orbital, as between the atoms. Most metals' empty p shells aren't projected on, so their neighbours' counts and shares take in part of that weight.", "The d shell of Y is wide enough to take in part of the neighbours' states, so its weight in the filled states and at the Fermi level can be too high.", "These states are calculated without spin–orbit coupling, which would split Pt 5d."], "structure": {"cell": {"a": 4.173, "c": 10.581}, "sites": [["Y", "2g", 0, 0.5, 0.2514], ["Pt", "1a", 0, 0, 0], ["Pt", "2g", 0, 0.5, 0.6328], ["Ga", "1b", 0.5, 0.5, 0], ["Al", "1c", 0.5, 0.5, 0.5], ["Al", "1d", 0, 0, 0.5], ["Al", "2g", 0, 0.5, 0.8624]], "relaxed_in": "r²SCAN", "starting_structure": "a calculated one from the Alexandria database"}, "values": {"filled_shells": {"Y 4d": {"electrons_per_atom": 2.0, "centre_eV": -2.44, "lower_mark_eV": -6.3, "upper_mark_eV": -0.2}, "Pt 5d": {"electrons_per_atom": 9.0, "centre_eV": -3.93, "lower_mark_eV": -5.3, "upper_mark_eV": -2.3}, "Ga 4s": {"electrons_per_atom": 1.0, "centre_eV": -7.25, "lower_mark_eV": -9.7, "upper_mark_eV": -2.1}, "Ga 4p": {"electrons_per_atom": 2.4, "centre_eV": -3.64, "lower_mark_eV": -7.2, "upper_mark_eV": -0.8}, "Al 3p": {"electrons_per_atom": 2.2, "centre_eV": -3.47, "lower_mark_eV": -7.4, "upper_mark_eV": -0.5}}, "states_at_the_fermi_level_per_eV_per_atom": 0.56, "mean_states_per_eV_per_atom_in_ranges_from_the_fermi_level": {"−1.5 to 0 eV": 0.5, "−0.3 to 0 eV": 0.55, "0 to 0.3 eV": 0.47, "0 to 1.5 eV": 0.36}, "shares_at_the_fermi_level_percent": {"Al 3p": 35, "Y 4d": 34, "Pt 5d": 15, "Ga 4p": 5, "Ga 4s": 1, "the rest": 11}, "states_at_the_fermi_level_per_eV_per_atom_of_its_element": {"Y 4d": 0.97, "Pt 5d": 0.27, "Ga 4s": 0.045, "Ga 4p": 0.26, "Al 3p": 0.5}}, "ground_state": {"method": "r²SCAN", "program": "our DFT code", "energy_above_hull_meV_per_atom": 47, "magnetic_order": "none"}, "notes_on_the_results": {"notes": ["Within 1.5 eV of the Fermi level the density of states, per eV and atom and averaged over about 0.1 eV, is highest (0.56) at the Fermi level. Within 1.5 eV of the Fermi level it is lowest (0.28) at the upper end of that range."]}, "run_times": {"this_property": ["Our DFT code, r²SCAN single point with density of states (10 atoms, 324 k-points, 1,792-point k-mesh for the density of states): 27 s on 16 vCPUs (AMD EPYC)."]}}